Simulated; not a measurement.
{"molecule": "Ga(allyl)", "what": "The cross section and rate for the ionisation of (allyl)gallium by electrons, with its polarisability, in the gas", "formula": "C3H5Ga", "ligands": {"allyl": "allyl"}, "about": "Each species is calculated as one molecule in vacuum, in its lowest form found. Molecules are chosen to fill series, and some have never been made.", "series": ["The ions of M(allyl), in the gas", "The ions of GaX, in the gas", "The ions of Ga(allyl)ₙ, in the gas", "The ions of Ga(allyl)Meₙ, in the gas"], "method": {"structure": "The lowest form found of the neutral, a singlet, from starts that the learned potential OrbMol-v2 proposed. It was relaxed in ωB97X-D3(BJ), in PySCF.", "cross_section": "The binary-encounter-Bethe (BEB) model of Kim and Rudd (Phys. Rev. A 50, 3954), a formula with no fitted constant, on the binding and kinetic energies of Hartree–Fock orbitals from PySCF 2.15.1. Those are in def2-TZVP. The level with the largest share (96%) of the orbital that ωB97X-D3(BJ)'s ion lacks is moved to ωB97M-V's vertical ionisation energy, as is any that lies above that, and the others keep Hartree–Fock's energies, which are often too deep. The rates depend strongly on those levels, so they're rougher than the peak. It's the total over all the ions that a collision gives, but leaves out excitation followed by autoionisation. Orbitals of like energies are listed together. Atoms beyond Ne have that basis uncontracted, and SBKJC core potentials, after Huo and Kim (Chem. Phys. Lett. 319, 576). Ionisation from those cores is left out.", "on_G₀W₀'s_levels": "The same sum, on ωB97X-D3(BJ)'s orbitals in that basis, with their binding energies from PySCF's G₀W₀ (density-fitted, by analytic continuation), and with no level moved. Each estimates a band of the photoelectron spectrum, without spin–orbit coupling, though beyond about 20 eV a real band often breaks up into satellites. Levels that DFT puts deeper than 40 eV only keep DFT's energies, and are marked so. A level's make-up is Löwdin's, in the free atoms' orbitals.", "dipole_and_polarisability": "ωB97M-V without its VV10 term, in PySCF, with all electrons in x2c-TZVPPall and diffuse functions. The polarisability is the electronic part alone, from the dipole in small static fields."}, "checks_against_measurements": ["On 13 measured peak cross sections of main-group molecules (etchants, CO2 and halides of Si, Ga, Ge and Sn), BEB on Hartree–Fock's levels is off by a mean of 1.54 Å² (20.6%), and it misses the limits that were set beforehand (20% in values, 50% in their differences, and 85% of those with the right sign). Its mean signed error is -9.8%, and its largest is 3.71 Å². Its differences between related molecules are 38% off, and 10 of the 11 that are clearly not zero have the right sign. On those 13, BEB on G₀W₀'s levels is off by 22.7%, and misses the limits too. On 7 more (alcohols, oxides of nitrogen and C2H2), which are too few to judge, the two are off by 12.5% and 20.6%, or 16.1% and 19.5% with a rough value for SiMe4.", "The rates, and the cross sections away from the peak, aren't checked.", "On 240 measured photoelectron bands up to 20 eV, of 50 small closed-shell molecules with no metal (matched in order), G₀W₀ is off by a mean of 0.24 eV (1.6%) and at most 1.0 eV, which passes the limit of 3% that was set beforehand. On 58 measured first bands of closed shells, many with heavy atoms, G₀W₀ is off by a mean of 0.15 eV (1.3%) and at most 0.5 eV, which passes the limit of 3% that was set beforehand. Radicals' aren't checked.", "On 16 measured polarisabilities (of hydrides, halides, three metallocenes and OsO4), ωB97M-V is off by a mean of 0.31 Å³ (3.6%), which passes the limit of 6% that was set beforehand, as do its trends. It had no case like this one, so this counts as unchecked."], "vertical_ionisation_energy_eV": {"ωB97M-V": 7.88, "PBE0-D3(BJ)": 7.82, "r²SCAN-D4": 7.82, "B2GP-PLYP-D3(BJ)": 7.91, "CCSD(T)": 7.94}, "Hartree–Fock_orbitals_[binding_eV,kinetic_eV,electrons]": [[7.9, 25.9, 2, "moved to the ionisation energy"], [8.8, 24.2, 2], [13.7, 28.6, 2], [14.5, 28.3, 4], [16.1, 31.8, 2], [17.8, 27.7, 2], [20.8, 32.4, 2], [24.9, 40.1, 2], [29.4, 62.1, 2], [31.2, 347.5, 10], [122.4, 166.7, 6], [178.4, 88.7, 2], [305.6, 435.9, 6]], "BEB_cross_section_Å²": {"8 eV": 0.0306, "10 eV": 0.827, "12 eV": 1.75, "15 eV": 2.99, "20 eV": 5.3, "30 eV": 8.41, "50 eV": 10.8, "70 eV": 11.1, "100 eV": 10.7, "200 eV": 8.38, "500 eV": 5.02, "1000 eV": 3.11}, "its_peak": {"eV": 68, "Å²": 11.1}, "BEB_rate_coefficient_for_Maxwellian_electrons_m³_per_s": {"kT = 2 eV": {"value": 8.7e-16, "with_the_methods'_highest_and_lowest_ionisation_energies": [8.5e-16, 9e-16]}, "kT = 3 eV": {"value": 4.8e-15, "with_the_methods'_highest_and_lowest_ionisation_energies": [4.7e-15, 4.9e-15]}, "kT = 5 eV": {"value": 2.3e-14, "with_the_methods'_highest_and_lowest_ionisation_energies": [2.2e-14, 2.3e-14]}, "kT = 10 eV": {"value": 9.3e-14, "with_the_methods'_highest_and_lowest_ionisation_energies": [9.2e-14, 9.3e-14]}}, "on_G₀W₀'s_levels": {"G₀W₀_levels_[binding_eV,kinetic_eV,electrons,make-up]": [[7.9, 29.1, 2, "67% C 2p, 20% Ga 4p"], [9.0, 26.6, 2, "46% Ga 4s, 40% C 2p"], [12.8, 30.8, 2, "53% C 2p, 39% H 1s"], [13.3, 33.0, 2, "66% C 2p, 31% H 1s"], [13.4, 24.8, 2, "63% C 2p, 27% Ga 4s"], [14.7, 32.0, 2, "71% C 2p, 24% H 1s"], [16.2, 28.8, 2, "64% C 2p, 27% H 1s"], [18.5, 33.3, 2, "38% C 2p, 33% H 1s"], [21.6, 46.8, 2, "46% C 2s, 24% C 2p"], [25.4, 78.1, 2, "56% C 2s"], [25.5, 342.6, 8, "96% Ga 3d"], [25.7, 354.4, 2, "100% Ga 3d"], [104.6, 165.6, 6, "100% Ga 3p", "DFT's"], [155.4, 87.9, 2, "100% Ga 3s", "DFT's"], [279.5, 435.4, 6, "99% C 1s", "DFT's"]], "BEB_cross_section_Å²": {"8 eV": 0.0213, "10 eV": 0.703, "12 eV": 1.55, "15 eV": 3.0, "20 eV": 5.6, "30 eV": 9.08, "50 eV": 11.7, "70 eV": 12.0, "100 eV": 11.5, "200 eV": 9.12, "500 eV": 5.5, "1000 eV": 3.42}, "its_peak": {"eV": 68, "Å²": 12.0}, "BEB_rate_coefficient_for_Maxwellian_electrons_m³_per_s": {"kT = 2 eV": 8e-16, "kT = 3 eV": 4.6e-15, "kT = 5 eV": 2.3e-14, "kT = 10 eV": 9.8e-14}, "agreement": "Its first level, at 7.91 eV, is within 1% of ωB97M-V's vertical ionisation energy. Its peak is 8% above that on Hartree–Fock's levels, and its rate at kT = 3 eV is 4% below theirs."}, "in_ωB97M-V": {"dipole_moment_D": 0.4, "mean_polarisability_Å³": 11.2}, "atoms_in_ωB97X-D3(BJ)_Å": "Ga 0.000 0.000 0.000; C -0.293 2.263 1.056; C 0.491 1.447 1.835; C 1.595 0.687 1.342; H -1.209 2.694 1.440; H 0.092 2.692 0.133; H 0.075 1.137 2.793; H 2.137 0.052 2.032; H 2.226 1.154 0.583", "run_times": ["ωB97X-D3(BJ) relaxations of a neutral species, with its vibrations, and its single points in four functionals and with spin–orbit coupling, and its ions at that structure, its Hartree–Fock orbitals and its dipole in small fields, in PySCF (9 atoms): 845 s on 4 vCPUs (Intel Xeon).", "ωB97X-D3(BJ) single points of a neutral and its cation, with the neutral's Hartree–Fock orbitals and G0W0 levels, in PySCF (9 atoms): 52 s on 4 vCPUs (AMD EPYC)."]}